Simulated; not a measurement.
{"formula": "TaFeIrAl", "space_group": "F-43m", "property": "optical response and colour of a metal", "method": {"name": "r²SCAN", "program": "dft", "known_error": "In our tests on 21 metals, its reflectance near 633 nm missed the measured one by 4 percentage points in the median, but by 19 to 28 in copper, TiN and AuAl₂, and in an earlier test by 38 in VN."}, "notes": ["The spectrum is that of independent particles, without local fields or spin–orbit coupling. The free electrons' damping isn't calculated, but taken as 0.1 eV. The transitions between bands are smeared by 0.1 eV, and their lifetimes, which would smooth peaks and dips, are left out.", "A reflectance is a flat surface's at normal incidence, and the colour is that of its mirror reflection in daylight. They and ε are means over polarisations. The film is free-standing and has that mean ε, and the sunlight is AM1.5G. The sphere is far smaller than the wavelength, and a value for a range is a mean over photon energy.", "These are the figures of the magnetic order that is given, and can change much with that order. The plasma energy and colour can be far off if the moments are false. Its magnetic order, with its orbitals, has less symmetry than the structure, and so adds to any difference between polarisations. Domains, or warmth, would average that part out.", "The lowest plasmon is taken as the first energy at which ε₁ rises through zero with an ε₂ under 2, or under 5 if that zero is sharp. The strongest peak of energy loss can lie far higher. Over 8 eV ε₁ often grazes zero, so the plasmon can be many eV wide, and another zero could have counted. Its energy hasn't been tested against measurement.", "The remaining notes are on the crystal's structure and ground state.", "r²SCAN can give a metal moments that are too large, or that the real one lacks, and can choose the wrong order."], "caution": "The crystal's structure or ground state is in some doubt; see the notes after the results.", "values": {"unscreened_plasma_energy_of_free_electrons_eV": 2.75, "lowest_plasmon_eV": 19.52, "interband_onset_eV": null, "reflectance_percent": {"450 nm": 46, "550 nm": 46, "633 nm": 46, "650 nm": 46}, "permittivity_at_633_nm": {"ε1": 14, "ε2": 17}, "interband_ε2": {"0.5 eV": 41, "0.75 eV": 30, "1 eV": 21, "1.25 eV": 19, "1.5 eV": 15, "2 eV": 17, "3 eV": 21, "5 eV": 13}, "colour_CIELAB": {"L*": 74, "a*": 0, "b*": -1, "C*": 1}, "sunlight_absorbed_by_an_opaque_piece_percent": 51, "daylight_through_a_10_nm_film_percent": 24, "width_of_hyperbolic_range_eV": null, "absorption_of_a_small_sphere_in_water_um2_per_um3": {"400 to 700 nm": 7.8, "700 to 1350 nm": 4.6}, "mean_interband_ε2_from_800_to_2500_nm": 24}, "structure": {"cell": {"a": 6.111}, "sites": [["Ta", "4a", 0, 0, 0], ["Fe", "4c", 0.25, 0.25, 0.25], ["Ir", "4d", 0.75, 0.75, 0.75], ["Al", "4b", 0.5, 0.5, 0.5]], "relaxed_in": "r²SCAN", "starting_structure": "a calculated one from the Open Quantum Materials Database"}, "ground_state": {"method": "r²SCAN", "program": "dft", "energy_above_hull_meV_per_atom": 0, "magnetic_order": "antiferromagnetic"}, "notes_on_the_results": {"notes": ["The mean ε₁ first rises through zero at 0.43 eV, but with an ε₂ of 51 that is too damped to count as a plasmon. The lowest zero that is sharp, or has little loss, is the plasmon at 19.52 eV.", "Up to 8 eV, the mean ε₂ of the transitions between bands has a local peak of 24 at 3.2 eV. It is already over 1 at 0.3 eV, the lowest energy that is looked at, so no onset is given. A clear window, in which it stays under 1 just above the plasmon, is looked for only where the plasmon lies under 5 eV.", "At 633 nm, depending on the polarisation, the reflectance runs from 44 to 47%, a contrast of 4 points by the unrounded values.", "The absorption of a small sphere of it in water has no strong, clear peak between 0.5 and 5 eV, but rises to 41 μm² per μm³ by 5 eV. The sphere's plasmon needs ε₁ near −3.5 and a small ε₂.", "From 3.80 eV to 4.07 eV, ε₁ is negative for one polarisation and positive for another, and that is the widest of several such stretches. But to count as hyperbolic it has to be larger in size than ε₂ in both, and no such range is 0.05 eV wide. Within that stretch it comes nearest at 3.93 eV, where ε is −2.0 + 20i along c and 2.0 + 19i along b.", "The order of its spins splits polarisations that the structure makes alike, so its contrast between polarisations and any hyperbolic range may owe something to that order, and aren't given as values.", "The remaining notes are on the crystal's structure and ground state.", "In its magnetic order, a distortion strains the crystal by up to 0.4%, which is averaged out in the structure that is given."]}, "run_times": {"this_property": ["r²SCAN single point with independent-particle optics (8 atoms, 768 k-points, 384-point k-mesh for the optics, 116 bands, k·p interpolation between the k-points, spin-polarised): 2.5 min on 4 vCPUs (AMD EPYC)."]}}